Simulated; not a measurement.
{"formula": "TaIrGe", "space_group": "F-43m", "property": "Bader charges", "method": {"name": "r²SCAN, with Bader's analysis of the density", "program": "our DFT code", "known_error": "In our tests on over 100 crystals, our DFT code's and VASP's mean charges of an element differed by 0.01 e in the median, and by about 0.3 e at most, in perchlorates, where our DFT code's match a calculation with all the electrons."}, "notes": ["A Bader charge is not an oxidation state: in a salt it's usually smaller, and in an alloy it also counts how the atoms share the space.", "Our own script averages the atoms' charges, and gives any maximum of the density on a bond between two like atoms of a non-metal or metalloid to those atoms.", "The values leave out spin–orbit coupling.", "The remaining notes are on the crystal's structure and ground state.", "In an intermetallic compound, boride, carbide or silicide of a transition metal, the gap in r²SCAN can be too wide as well as too narrow."], "structure": {"cell": {"a": 5.984}, "sites": [["Ta", "4a", 0, 0, 0], ["Ir", "4c", 0.25, 0.25, 0.25], ["Ge", "4b", 0.5, 0.5, 0.5]], "relaxed_in": "r²SCAN", "starting_structure": "a calculated one from the Alexandria database"}, "values": {"mean_charges_e": {"Ta": 1.61, "Ir": -1.65, "Ge": 0.05}, "mean_basin_volumes_Å3": {"Ta": 14.3, "Ir": 22.7, "Ge": 16.6}}, "ground_state": {"method": "r²SCAN", "program": "our DFT code", "energy_above_hull_meV_per_atom": 0, "magnetic_order": "none"}, "run_times": {"this_property": ["Our DFT code, r²SCAN single point with Bader charges (3 atoms, 9×9×9 k-mesh): 9 s on 4 vCPUs (AMD EPYC)."]}}